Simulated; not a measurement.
{"formula": "SrZrO3", "space_group": "Cmcm", "property": "effective masses", "method": {"name": "r²SCAN without spin–orbit coupling or phonons, as the bare bands' conductivity masses, averaged over each edge's carriers at 300 K", "program": "The DFT code and BoltzTraP2 26.3.1", "known_error": "In our tests against HSE06 with spin–orbit coupling, r²SCAN's mean masses were 8% off for the electrons of 12 semiconductors and 13% off for the holes of nine, which were mostly too light."}, "notes": ["A carrier's mass is the harmonic mean over directions.", "The distance to the next band is the least at one k-point, among the states within 0.1 eV of the edge.", "Coordinates of k are in the reciprocal axes of the conventional cell.", "The remaining notes are on the crystal's structure and ground state.", "A real form can lie above another if it is made at high pressure or temperature. DFT can also misrank two forms, as r²SCAN puts rutile above anatase, and hcp Co above bcc.", "The gap in r²SCAN is typically 20 to 30% too narrow, by our tests."], "structure": {"cell": {"a": 8.176, "b": 8.267, "c": 8.24}, "sites": [["Sr", "4c", 0, 0.0062, 0.25], ["Sr", "4c", 0, 0.5115, 0.25], ["Zr", "8d", 0.25, 0.25, 0], ["O", "8e", 0.2091, 0, 0], ["O", "8f", 0, 0.2879, 0.0446], ["O", "8g", 0.2033, 0.7453, 0.25]], "relaxed_in": "r²SCAN", "starting_structure": "a calculated one from the Materials Project"}, "values": {"electron_mass_mₑ": 0.64, "electron_masses_by_direction_mₑ": {"along b": 0.45, "along c": 0.46, "along a": 3.3}, "electron_density_of_states_mass_mₑ": 0.87, "effective_density_of_conduction_states_at_300_K_per_cm3": 2e+19, "conduction_bottom_at": "Γ", "distance_to_the_next_conduction_band_eV": 0.09, "hole_mass_mₑ": 2.6, "hole_masses_by_direction_mₑ": {"along b": 1.8, "along c": 1.9, "along a": 15}, "hole_density_of_states_mass_mₑ": 4.7, "effective_density_of_valence_states_at_300_K_per_cm3": 2.6e+20, "valence_top_at": "near k = (0.33, 0, 0)", "distance_to_the_next_valence_band_eV": 0.01}, "ground_state": {"method": "r²SCAN", "program": "dft", "energy_above_hull_meV_per_atom": 7, "magnetic_order": "none"}, "notes_on_the_results": {"notes": ["The remaining notes are on the crystal's structure and ground state.", "The crystal lies 7 meV per atom above another structure of this formula, a measured one (COD 1528398) in space group Pnma."]}, "run_times": {"this_property": ["r²SCAN single point with band energies, 6 runs (20 atoms, 32 k-points): from 8 s (bands at 42 k-points) to 47 s (bands at 320 k-points) on 16 vCPUs, summing to 2.6 min.", "r²SCAN single point with band energies (20 atoms, 32 k-points, bands at 1 k-point): 16 s on 4 vCPUs (Intel Xeon).", "BoltzTraP2, band interpolation and Boltzmann transport (20 atoms, 12 bands, 575 irreducible k-points): 19 s on 4 vCPUs (Intel Xeon).", "Together these used 43 vCPU-minutes."]}}